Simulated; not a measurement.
{"formula": "Li3Y3PaS8", "space_group": "R-3m", "property": "orbital make-up of the electronic states", "method": {"name": "r²SCAN, with Löwdin's projections of the states", "program": "our DFT code", "known_error": "In our tests on 61 crystals, our DFT code and VASP agreed within 0.05 eV on a centre and 1 point on a share nine times in ten, but another choice of orbitals often changes a share by 10 to 60% of itself, and typically moves a centre by 0.1 eV, or by 0.3 for an early metal's d and 0.7 for a metal's p."}, "notes": ["Our DFT code projects the states on free atoms' orbitals, made orthogonal by Löwdin's method, and our own script averages over energy, so counts and shares are approximate.", "A shell's centre is the mean energy of the middle 80% of its filled states, over all its element's atoms, and its marks are the means around their 10% and 90% points. Its count includes its share of the bonds, so a formally empty shell has one too.", "In reality the 5f states of Pa are much changed by spin–orbit coupling and by correlation, which are left out, so their figures are only a rough guide.", "The shares of the highest filled and the lowest empty state are means over any states that are degenerate with them. Those within 0.3 eV can differ, since a flatter band nearby can outweigh that state.", "The rest of the states lies in shells that aren't named, such as most elements' outer s, or in no orbital, as between the atoms. Most metals' empty p shells aren't projected on, so their neighbours' counts and shares take in part of that weight.", "The d shells of Y and Pa are wide enough to take in part of the neighbours' states, so their weight in the filled states can be too high.", "The remaining notes are on the crystal's structure and ground state.", "Few compounds of Pa have been made, so a missing competing phase is likelier than usual.", "A partly filled 5f shell has several states in r²SCAN, and a calculation can end in one that is up to 0.1 eV per atom above the lowest, with another gap and another ranking of the magnetic orders.", "r²SCAN puts the filled 5f levels of protactinium too high and the empty ones too low, so the real gap may be much wider than r²SCAN's.", "The ground state's two gaps alone don't show whether spin–orbit coupling has inverted the bands.", "With spin–orbit coupling a gap in r²SCAN is usually too narrow, unless the bands are inverted, so it needn't be nearer the real one than the gap without.", "r²SCAN can choose the wrong magnetic order, or give one to a crystal that really has none."], "caution": "The crystal's structure or ground state is in some doubt; see the notes after the results.", "values": {"filled_shells": {"Y 4d": {"electrons_per_atom": 1.7, "centre_eV": null, "lower_mark_eV": null, "upper_mark_eV": -3.1}, "Pa 6d": {"electrons_per_atom": 2.5, "centre_eV": null, "lower_mark_eV": null, "upper_mark_eV": -3.6}, "Pa 5f": {"electrons_per_atom": 1.8, "centre_eV": -1.43, "lower_mark_eV": -3.9, "upper_mark_eV": 0.0}, "S 3p": {"electrons_per_atom": 4.8, "centre_eV": -3.8, "lower_mark_eV": -5.0, "upper_mark_eV": -2.7}}, "shares_within_0.3_eV_of_the_valence_band_top_percent": {"Pa 5f": 93, "Y 4d": 4, "S 3p": 2, "the rest": 1}, "shares_within_0.3_eV_of_the_conduction_band_bottom_percent": {"Y 4d": 55, "Pa 6d": 18, "S 3p": 11, "Pa 5f": 7, "the rest": 9}, "shares_of_the_highest_filled_state_percent": {"Pa 5f": 99, "the rest": 1}, "shares_of_the_lowest_empty_state_percent": {"Y 4d": 55, "Pa 6d": 27, "S 3p": 10, "the rest": 7}, "other_spins_edge_below_the_valence_band_top_eV": 2.25, "other_spins_edge_above_the_conduction_band_bottom_eV": 0.09, "top_and_bottom_have_opposite_spins": false}, "structure": {"cell": {"a": 7.916, "c": 18.486}, "sites": [["Li", "9d", 0.5, 0, 0.5], ["Y", "9e", 0.5, 0, 0], ["Pa", "3a", 0, 0, 0], ["S", "6c", 0, 0, 0.2508], ["S", "18h", 0.1651, 0.8349, 0.0816]], "relaxed_in": "r²SCAN", "starting_structure": "a calculated one from the Alexandria database"}, "ground_state": {"method": "r²SCAN", "program": "our DFT code", "energy_above_hull_meV_per_atom": 30, "magnetic_order": "ferromagnetic", "kind_of_order_is_decided_in_this_method": false}, "notes_on_the_results": {"notes": ["Part of Y 4d lies far down, among the s bands, which pull its lower mark down to −13.3 eV, and can pull its centre too, which comes out at −5.06 eV, so neither is given as a value.", "Part of Pa 6d lies far down, among the s bands, which pull its lower mark down to −13.6 eV, and can pull its centre too, which comes out at −6.00 eV, so neither is given as a value.", "Energies are from the valence-band top, and states are counted down to −12 eV, or −17 for Y 4d, Pa 6d and S 3p. A shell may have gaps between its marks, so its centre is a mean and needn't be a level. Weight in a distant band can pull a mark far out, and the centre too.", "The remaining notes are on the crystal's structure and ground state.", "The ground state's moments on protactinium are the spins alone, without the orbital moments that spin–orbit coupling brings. The real moments on protactinium, and their order, may be quite different, or they may vanish.", "The magnetic order is undecided, since the lowest states are too close to rank with confidence. The spins lie 7.7 Å or more apart and hardly couple, so they would be paramagnetic at all but the lowest temperatures.", "The gap depends on the order: in r²SCAN and on the same k-points, another state, with opposed spins and no net moment, has a gap that is 0.07 eV wider."]}, "run_times": {"this_property": ["Our DFT code, r²SCAN single point with density of states (15 atoms, 5×5×5 k-mesh, 9×9×9 k-mesh for the density of states, spin-polarised): 49 s on 16 vCPUs (Intel Xeon)."]}}